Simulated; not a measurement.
{"subject": "A step of wet etching: the Al–O bond of Al(OH)₂(H₂O)–OSi(OH)₃, attacked in water by water, helped by NH₃, with 3 further water molecules", "context": "The cluster is a free molecule that stands for one site of a silicate of Al, with no lattice to hold it. A metal starts with at most four neighbours here, fewer than it has in many solids, and so may react far more easily than its film. Its levels include its uptake of water, which is taken to be fast, so they aren't like for like with a nonmetal's. It can take up only the case's own few waters, which it shares with any second metal, so it may still have too few. The etchant is met in ammonia and the SC-1 clean. Clusters and etchants are crossed systematically, so this needn't be a workable etch, and one step's rate isn't a film's etch rate.", "cluster_smiles": "O[Si](O)(O)[O:2][Al:1]([OH])([OH])<-[OH2]", "etchant_smiles": "[OH2:3].N", "numbered_atoms": "1 is the centre, 2 leaves it, and 3 or an atom like it attacks. Protons on N, O, S and halogens are free to move, so the names are of the starting forms.", "total_charge": 0, "method": {"search": "A learned potential (OrbMol-v2), with a correction for the solvent that we fitted to DFT, searched at random for the complexes, intermediates and saddles, with protons passing directly or by way of the other molecules. It kept only paths on which the named etchant breaks the named bond, though a water may bind the centre too, and which leave the cluster's other bonds whole. So an attack by another of the molecules, on another bond or on a capping group may be faster. It also left out structures with a further bridge to a metal, which can be much lower. Most of that search ran on a quicker network that we taught to copy the potential, which then refined the lowest. A second search tried more of the waters on each metal, and other ways of sharing them and their protons, at the minima and saddles of the likelier paths, and a third did so again at those that then seemed to decide the barrier. DFT converged those that seemed clearly lower, and ωB97M-V chose among them. B3LYP-D4 binds each of a metal's ligands about 10 kJ/mol more weakly than ωB97M-V. That, and its liking for H₃O⁺, were then allowed for in choosing those forms, the paths and the side wells. All structures are closed shells, so no path by way of radicals, or of the solid's own electrons and holes, was searched.", "structures_and_vibrations": "B3LYP-D4 in PySCF, in a C-PCM continuum of water with SMD's radii (but at least 2 Å for metals), then converged the lowest candidates, followed each saddle downhill to both its ends by relaxations in short steps, and gave the vibrations, by differences of its forces. Its basis is def2-SVP on H to F, and def2-TZVP on heavier atoms without the main groups' f functions, with diffuse functions on N, chalcogens and halogens. Every structure, vibration and energy here is from DFT or beyond. ", "energies": "Final energies are single points by PySCF, in the def2-TZVPD basis with density fitting, in SMD's continuum of water at 25 °C, with SMD18's radii for Br and I and at least 2 Å for each metal. Elements past Kr have def2's scalar-relativistic core potentials, and there is no other relativity, no spin–orbit coupling and no counterpoise correction. The second continuum is C-PCM, with 1.2 times the van der Waals radii (1.32 Å for H, and at least 2.4 Å for metals) and no surface tensions. The values in a vacuum are on the same structures. There most ions with two or more negative charges don't bind their last electrons, which only the basis holds in. CCSD(T) is a composite estimate of its basis limit in a vacuum, with ωB97M-V's solvation energy added: Hartree–Fock in quadruple zeta, MP2's correlation extrapolated from triple and quadruple zeta (both by PySCF), and Psi4's DLPNO-CCSD(T) less its local MP2 in triple zeta, with its normal cut-offs, but for a tight one on pairs and looser ones on triples. The bases are jun-cc-pV(n+d)Z for H, B to F and Al to Cl, cc-pwCVnZ for the d block, and aug-cc-pwCVnZ less its highest diffuse shell for the heavier p block, with core potentials from Cu on. The d block's outer cores and the heavier p block's d shells are correlated, and other cores are frozen. On 14 small reactions of ours, the local approximation was 0.014 eV (0.6% of their mean size) from canonical CCSD(T) on average, and at most 0.04 eV (3%), and bound every complex a little too weakly.", "charges_and_bond_orders": "Charges, Wiberg's bond orders (both in intrinsic atomic orbitals) and frontier levels are ωB97M-V's in SMD. Atoms are numbered by their lines in that point's own structure, and angles are in degrees.", "free_energies": "A free energy adds to each method's energy the zero-point and thermal terms of a rigid rotor and harmonic oscillator, with Grimme's free-rotor entropy for soft modes, at 1 mol/L. Each state is the lowest arrangement that was found for it, with no symmetry number or entropy of conformers, so values are for one bond. Changes of conformer and of hydrogen bonds, the moves of protons away from an intermediate's centre or within the reactants' and products' complexes, and a metal's uptake of water are all taken to be fast.", "barriers_and_rates": "The barrier is the largest rise in free energy along the path, from the separate reactants, their complex, or any intermediate that is reached before that rise's top. B3LYP-D4, with estimated thermal terms, judges which minima off the path are so reached. But where such a minimum seemed deep enough to raise the barrier, and its way in lay within about 30 kJ/mol of that top, ωB97M-V at 25 °C settles it for all methods. Every method's barrier is along the path that is lowest by ωB97M-V, which needn't be its own lowest. Rates are Eyring's, with no tunnelling or recrossing. The continuum is that of pure water at 25 °C at every temperature, which is a rough stand-in for a hot or concentrated bath, and its own entropy is counted in the energy. Bringing molecules together costs a gas's entropy here, so a barrier from the separate reactants probably grows too fast with temperature, by roughly 15 kJ/mol in 100 K, and these rates give no reliable activation energy."}, "known_errors": "These calculations missed their check against measurements, in every method. On 31 measured rates of molecules in water, ωB97M-V's barriers are 13 kJ/mol (17%) off on average, which is over a hundredfold in rate. It orders 49 of 53 clearly different pairs of molecules' rates rightly, but its differences are about as far off as the measured ones are large. Against 19 etch rates of Si, Ge and their compounds, each taken as one site's barrier, it's 27 kJ/mol (30%) off, and orders only 16 of 21 clear pairs rightly, so it doesn't predict selectivities. Its 22 activation energies are 30 kJ/mol (51%) too low on average. No molecule tested an oxidation, fluoride's attack on Si, or any bond of Si or Ge but Si–O, and nothing tested HfO₂, ZrO₂, a low-k film or any III–V compound but AlN. For metals, ωB97M-V's barriers are 15 kJ/mol (29%) too low on average for eight exchanges on dissolved Al and Ga. Against nine etch rates of metals' oxides they are 44 (54%) too low, and order only 8 of 14 clear pairs rightly. Water's own path also runs in such a bath, so a barrier above water's doesn't mean that this etchant slows the step. In our own tests, three new searches in place of the one, with an earlier and less thorough way of following them up, moved 102 barriers by 4 kJ/mol (6%) on average, 13 of them by over 10, and by at most 26. Converging and vibrating the structures again in a triple-zeta basis on every atom moved 21 smaller cases' barriers by 1.2 kJ/mol (1.4%) on average, and by at most 4. The forces leave out the grid's response. Adding it, on a finer grid, moved 34 structures' free energies by 0.3 kJ/mol on average (0.4% of a typical barrier), and by at most 3.", "separate_reactants": {"about": "The zero of every level is the cluster alone at 1 mol/L, and the etchant together with its waters at 1 mol/L, each in the continuum. Its metal has taken up no more water there, so the other levels include any that it then binds.", "cluster": {"centre": "Al2", "centre's_charge": 1.58, "centre's_neighbours": [{"atoms": "Al2–O5", "group": "O(Si), which leaves", "length_ang": 1.746, "bond_order": 0.56, "charge": -1.08, "hydrogen_bonds_accepted": 0}, {"atoms": "Al2–O1", "group": "OH", "length_ang": 1.735, "bond_order": 0.66, "charge": -0.99, "hydrogen_bonds_accepted": 0, "angle_from_the_leaving_atom": 117}, {"atoms": "Al2–O3", "group": "OH", "length_ang": 1.735, "bond_order": 0.66, "charge": -0.99, "hydrogen_bonds_accepted": 0, "angle_from_the_leaving_atom": 111}, {"atoms": "Al2–O4", "group": "OH₂", "length_ang": 1.889, "bond_order": 0.37, "charge": -0.72, "hydrogen_bonds_accepted": 0, "angle_from_the_leaving_atom": 98}], "highest_filled_eV": -10.998, "lowest_empty_eV": 0.437}, "etchant_with_its_waters": {"molecules": "NH₃ + 4 H₂O", "highest_filled_eV": -10.638, "imaginary_modes_counted_as_real_per_cm": ["34i"]}}, "mechanism": "hydrolysis, in which the metal's uptake of water isn't counted as a step of its own", "lowest_path_found": [{"point": "the reactants' complex", "molecules": "AlSiH₆O₇⁻ + NH₄⁺ + 4 H₂O", "free_energy_at_25_C_kJ_per_mol": {"ωB97M-V": -40.2, "PBE0-D3(BJ)": -49.7, "r²SCAN-D4": -52.9, "LC-ωPBE-D3(BJ)": -41.8, "ωB97M-V in C-PCM": -45.3}, "energy_without_thermal_terms_by_ωB97M-V_kJ_per_mol": -124.7, "centre": "Al6", "centre's_charge": 1.52, "centre's_neighbours": [{"atoms": "Al6–O5", "group": "O(Si), which leaves", "length_ang": 1.746, "bond_order": 0.57, "charge": -1.07, "hydrogen_bonds_accepted": 0}, {"atoms": "Al6–O7", "group": "OH", "length_ang": 1.754, "bond_order": 0.65, "charge": -0.99, "hydrogen_bonds_accepted": 0, "angle_from_the_leaving_atom": 114}, {"atoms": "Al6–O8", "group": "OH", "length_ang": 1.781, "bond_order": 0.54, "charge": -0.91, "hydrogen_bonds_accepted": 2, "angle_from_the_leaving_atom": 106}, {"atoms": "Al6–O9", "group": "OH", "length_ang": 1.783, "bond_order": 0.54, "charge": -0.91, "hydrogen_bonds_accepted": 2, "angle_from_the_leaving_atom": 105}]}, {"point": "saddle 1", "what": "Between the two ends of its descents, Al6–O5 breaks and H26 moves from N11 to O5.", "unstable_mode_per_cm": "80i", "that_mode_mostly_changes": ["O5–Al6"], "free_energy_at_25_C_kJ_per_mol": {"ωB97M-V": 29.6, "PBE0-D3(BJ)": 24.0, "r²SCAN-D4": 15.5, "LC-ωPBE-D3(BJ)": 28.8, "ωB97M-V in C-PCM": 25.0}, "energy_without_thermal_terms_by_ωB97M-V_kJ_per_mol": -41.9, "centre": "Al6", "centre's_charge": 1.5, "centre's_neighbours": [{"atoms": "Al6–O5", "group": "OH(Si), which leaves", "length_ang": 2.451, "bond_order": 0.17, "charge": -0.91, "hydrogen_bonds_accepted": 0}, {"atoms": "Al6–O7", "group": "OH", "length_ang": 1.771, "bond_order": 0.57, "charge": -0.94, "hydrogen_bonds_accepted": 1, "angle_from_the_leaving_atom": 78}, {"atoms": "Al6–O8", "group": "OH", "length_ang": 1.772, "bond_order": 0.58, "charge": -0.93, "hydrogen_bonds_accepted": 1, "angle_from_the_leaving_atom": 81}, {"atoms": "Al6–O9", "group": "OH₂", "length_ang": 1.853, "bond_order": 0.42, "charge": -0.75, "hydrogen_bonds_accepted": 0, "angle_from_the_leaving_atom": 79}, {"atoms": "Al6–O12", "group": "OH", "length_ang": 1.78, "bond_order": 0.6, "charge": -1.01, "hydrogen_bonds_accepted": 0, "angle_from_the_leaving_atom": 173}], "other_changing_bonds": [{"atoms": "O5–H26", "length_ang": 1.054, "bond_order": 0.6}, {"atoms": "N11–H26", "length_ang": 1.545, "bond_order": 0.24}]}, {"point": "the products' complex", "molecules": "SiH₄O₄ + AlH₄O₄⁻ + NH₄⁺ + 3 H₂O", "free_energy_at_25_C_kJ_per_mol": {"ωB97M-V": -23.9, "PBE0-D3(BJ)": -36.4, "r²SCAN-D4": -38.4, "LC-ωPBE-D3(BJ)": -27.4, "ωB97M-V in C-PCM": -32.8}, "energy_without_thermal_terms_by_ωB97M-V_kJ_per_mol": -97.0, "centre": "Al6", "centre's_charge": 1.53, "centre's_neighbours": [{"atoms": "Al6–O5", "group": "OH(Si), which leaves", "length_ang": 4.481, "bond_order": 0, "charge": -0.95, "hydrogen_bonds_accepted": 0}, {"atoms": "Al6–O7", "group": "OH", "length_ang": 1.768, "bond_order": 0.57, "charge": -0.93, "hydrogen_bonds_accepted": 1}, {"atoms": "Al6–O8", "group": "OH", "length_ang": 1.78, "bond_order": 0.54, "charge": -0.91, "hydrogen_bonds_accepted": 2}, {"atoms": "Al6–O9", "group": "OH", "length_ang": 1.765, "bond_order": 0.6, "charge": -0.94, "hydrogen_bonds_accepted": 1}, {"atoms": "Al6–O12", "group": "OH", "length_ang": 1.766, "bond_order": 0.6, "charge": -0.94, "hydrogen_bonds_accepted": 1}]}], "barrier": {"at_25_C_kJ_per_mol": {"ωB97M-V": 69.9, "PBE0-D3(BJ)": 73.7, "r²SCAN-D4": 68.4, "LC-ωPBE-D3(BJ)": 70.6, "ωB97M-V in C-PCM": 70.4}, "range_over_the_methods_kJ_per_mol": 5.3, "that_range_as_percent_of_ωB97M-V's_barrier": 8, "by_ωB97M-V_it_runs": "from the reactants' complex to saddle 1", "its_parts_by_ωB97M-V_kJ_per_mol": {"energy_in_a_vacuum": 47.8, "the_continuum": 35.0, "zero_point_energy": -11.9, "thermal_enthalpy": -0.4, "minus_T_times_entropy": -0.6}, "the_same_rise_by_the_structures'_B3LYP-D4_kJ_per_mol": 79.7}, "rates": [{"celsius": 25, "barrier_by_ωB97M-V_kJ_per_mol": 69.9, "log10_of_the_rate_per_second_with_1_mol_per_L_of_etchant": {"ωB97M-V": 0.6, "PBE0-D3(BJ)": -0.1, "r²SCAN-D4": 0.8, "LC-ωPBE-D3(BJ)": 0.4, "ωB97M-V in C-PCM": 0.5}}, {"celsius": 80, "barrier_by_ωB97M-V_kJ_per_mol": 70.0, "log10_of_the_rate_per_second_with_1_mol_per_L_of_etchant": {"ωB97M-V": 2.5, "PBE0-D3(BJ)": 1.9, "r²SCAN-D4": 2.7, "LC-ωPBE-D3(BJ)": 2.4, "ωB97M-V in C-PCM": 2.4}}], "net_reaction": {"about": "That bond's reaction with the neutral reagent, between separate molecules in the continuum with no explicit water, each at 1 mol/L but for water, which is pure. Against eight measured equilibria, ωB97M-V's net reactions are 28 kJ/mol (109%) too favourable for the four in which HF replaces a borate's OH, and 6 (47%) off on average for the rest.", "smiles": "O + [OH][Al]([OH])(<-[OH2])[O][Si](O)(O)O >> O[Si](O)(O)O + [OH][Al]([OH])([OH])<-[OH2]", "free_energy_at_25_C_kJ_per_mol": {"ωB97M-V": 16.0, "PBE0-D3(BJ)": 18.4, "r²SCAN-D4": 17.6, "LC-ωPBE-D3(BJ)": 17.9, "CCSD(T)": 17.4, "ωB97M-V in C-PCM": 22.9}, "energy_without_thermal_terms_by_ωB97M-V_kJ_per_mol": 41.8}, "starts_in_the_search": 11259, "series": ["M(OH)₂(H₂O)–OSi(OH)₃, in which what changes is the element M", "Al(OH)₂(H₂O)–OSi(OH)₃ with each etchant"], "structures_ang": {"the separate cluster": ["O 0.134 1.216 2.750", "Al 0.740 0.417 1.334", "O 2.472 0.324 1.316", "O 0.028 -1.332 1.302", "O 0.112 0.955 -0.204", "Si -0.574 0.390 -1.535", "O 0.335 0.539 -2.889", "O -0.872 -1.205 -1.175", "O -1.940 1.174 -1.977", "H -0.822 1.285 2.871", "H 2.945 0.291 2.158", "H -0.344 -1.583 0.410", "H 0.518 -2.089 1.665", "H 1.223 0.153 -2.888", "H -1.303 -1.795 -1.811", "H -2.653 1.261 -1.327"], "the reactants' complex": ["O -0.555 1.474 -1.488", "Si -1.760 1.113 -0.424", "O -3.077 0.763 -1.353", "O -2.079 2.483 0.417", "O -1.380 -0.107 0.541", "Al -0.247 -0.883 1.618", "O -1.006 -1.765 2.931", "O 0.637 -2.078 0.638", "O 0.818 0.427 2.191", "O 0.234 -0.619 -3.019", "N 2.374 -0.765 -1.110", "O 1.858 1.796 0.029", "O -0.531 2.726 2.629", "O -0.713 -2.729 -1.627", "H -0.273 0.745 -2.100", "H -3.858 0.408 -0.904", "H -1.535 2.631 1.235", "H -1.436 -1.252 3.628", "H 1.011 -2.845 1.095", "H 2.404 0.207 -0.731", "H 1.471 0.210 2.871", "H -0.188 -1.423 -2.611", "H 0.035 -0.653 -3.966", "H 1.860 -0.745 -2.008", "H 3.318 -1.137 -1.241", "H 1.824 -1.352 -0.435", "H 1.056 1.843 -0.533", "H 1.539 1.355 0.855", "H 0.012 1.897 2.533", "H 0.102 3.454 2.539", "H -1.658 -2.647 -1.430", "H -0.254 -2.534 -0.767"], "saddle 1": ["O -0.359 2.167 -2.810", "Si -0.629 0.570 -2.658", "O 0.571 -0.374 -3.287", "O -1.973 0.144 -3.500", "O -0.669 0.230 -1.073", "Al 0.094 1.519 0.867", "O -1.543 1.056 1.360", "O 0.414 2.712 -0.403", "O 1.376 0.182 0.825", "O 2.289 -1.126 -1.274", "N -0.878 -2.188 -0.148", "O 0.562 2.284 2.405", "O -1.483 -0.896 3.190", "O 1.073 -1.598 2.701", "H -0.023 2.545 -1.936", "H 0.747 -0.377 -4.239", "H -2.769 0.686 -3.391", "H -1.655 -0.501 4.058", "H 0.703 3.581 -0.094", "H 1.325 -0.508 1.564", "H 1.773 -0.901 -2.082", "H 1.675 -0.288 -0.012", "H 3.200 -0.857 -1.468", "H -1.783 -2.357 0.297", "H -0.750 -2.919 -0.851", "H -0.766 -0.761 -0.729", "H -0.163 -2.331 0.569", "H 1.479 2.579 2.476", "H -1.543 -0.140 2.539", "H -2.072 0.692 0.637", "H 1.633 -1.448 3.478", "H 0.146 -1.378 2.990"], "the products' complex": ["O -0.911 2.381 3.324", "Si -0.921 1.063 2.350", "O -1.310 1.672 0.879", "O 0.559 0.370 2.324", "O -2.043 0.007 2.892", "Al -0.262 -1.581 -0.901", "O -1.307 -0.155 -0.957", "O 1.082 -1.004 0.114", "O -0.956 -2.978 -0.075", "O 0.386 3.463 -0.312", "N 2.028 1.310 -1.204", "O 0.211 -1.932 -2.565", "O -1.620 -2.598 2.489", "O 1.260 0.267 -3.739", "H -0.823 2.248 4.279", "H -1.349 0.987 0.134", "H 0.788 -0.171 1.513", "H -2.147 -0.221 -1.430", "H 1.798 -1.630 0.290", "H -1.603 -3.518 -0.548", "H -1.875 -0.967 2.750", "H -0.284 2.891 0.136", "H -0.102 3.919 -1.015", "H 1.461 2.141 -0.925", "H 1.830 1.054 -2.197", "H 3.025 1.515 -1.089", "H 1.761 0.487 -0.616", "H 0.678 -2.759 -2.746", "H -1.368 -2.762 1.536", "H -0.867 -2.918 3.009", "H 0.902 -0.586 -3.369", "H 1.979 0.004 -4.333"]}, "run_times": ["search by a learned potential (OrbMol-v2) plus a model of solvation (32 atoms): 1,041 s on 32 vCPUs (Intel Xeon).", "convergence of saddles, with the descents to their ends, by B3LYP-D4 in C-PCM water, in PySCF, 2 runs (32 atoms): 328 to 925 s each on 16 vCPUs (AMD EPYC, Intel Xeon).", "relaxation of the lowest candidates by B3LYP-D4 in C-PCM water, in PySCF, 2 runs (32 atoms): 465 to 500 s each on 16 vCPUs (AMD EPYC, Intel Xeon).", "search by a learned potential (OrbMol-v2) plus a model of solvation, 5 runs (16 to 32 atoms): 200 to 991 s each on 16 vCPUs (AMD EPYC).", "vibrations by B3LYP-D4 in C-PCM water, in PySCF, 4 runs (32 atoms): 716 to 1,001 s each on 32 vCPUs (AMD EPYC).", "def2-TZVPD single points in PySCF, in four functionals in SMD water, and in ωB97M-V also in C-PCM and a vacuum, 4 runs (32 atoms): 905 to 1,029 s each on 8 vCPUs (AMD EPYC, Intel Xeon).", "relaxation of the lowest candidates by B3LYP-D4 in C-PCM water, in PySCF (16 atoms): 190 s on 8 vCPUs (AMD EPYC).", "vibrations by B3LYP-D4 in C-PCM water, in PySCF (16 atoms): 237 s on 16 vCPUs (AMD EPYC).", "relaxation of the lowest candidates by B3LYP-D4 in C-PCM water, in PySCF, 8 runs (3 to 16 atoms): 17 to 155 s each on 4 vCPUs (AMD EPYC).", "vibrations by B3LYP-D4 in C-PCM water, in PySCF, 5 runs (3 to 16 atoms): 7 to 268 s each on 4 vCPUs (AMD EPYC).", "def2-TZVPD single points in PySCF, in four functionals in SMD water, and in ωB97M-V also in C-PCM and a vacuum, 6 runs (3 to 16 atoms): 18 to 324 s each on 4 vCPUs (AMD EPYC, Intel Xeon).", "search by a learned potential (OrbMol-v2) plus a model of solvation, 3 runs (3 to 10 atoms): 10 to 229 s each on 4 vCPUs (AMD EPYC)."]}